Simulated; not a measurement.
{"formula": "Ti6WIn", "space_group": "R-3m", "property": "relaxed structure and formation energy", "method": {"name": "r²SCAN", "program": "dft", "known_error": "On alloys and other crystals with few anions or none in our tests, it missed measured formation enthalpies by 0.05 eV per atom and volumes by 1.5% on average. Its competing phases and elements may have used any of our builds. Put on one zero, their energies agreed within 0.13 meV per atom in nine of ten, but about one magnetic run in fifty ended in another state."}, "notes": ["A learned potential took the relaxation's first steps, and DFT finished it. No distortion of lower symmetry was looked for, except any that an order of spins or orbitals brings, so the crystal may be unstable against one.", "The values with spin–orbit coupling rest on a further run, with no atom moved and the spins started along c. All the others leave it out.", "The hull is built from a list of measured and predicted phases of these elements, in the same method. Most of those were relaxed by a learned potential and then loosely by DFT, which in a few left the potential's cell as it was.", "In our tests the cohesive energies of 22 transition metals missed by 0.4 eV per atom on average, and a compound carries its elements' errors in proportion.", "The states at the Fermi level are averaged over about 0.1 eV.", "A label such as Ti1 counts that element's sites, in the structure's order.", "The formation energy is relative to ω-Ti (lower in r²SCAN than its usual form), bcc W and tetragonal In.", "Our list of phases has no other structure of this formula, so none was compared.", "r²SCAN can give a metal moments that are too large, or that the real one lacks, and can choose the wrong order."], "structure": {"cell": {"a": 4.651, "c": 22.636}, "sites": [["Ti", "6c", 0, 0, 0.1165], ["Ti", "6c", 0, 0, 0.2485], ["Ti", "6c", 0, 0, 0.3674], ["W", "3a", 0, 0, 0], ["In", "3b", 0, 0, 0.5]], "relaxed_in": "r²SCAN", "before_relaxation": {"source": "a calculated one from the Alexandria database", "space_group": "R-3m", "cell": {"a": 4.655, "c": 22.42}, "sites": [["Ti", "6c", 0, 0, 0.118], ["Ti", "6c", 0, 0, 0.2503], ["Ti", "6c", 0, 0, 0.3686], ["W", "3a", 0, 0, 0], ["In", "3b", 0, 0, 0.5]]}}, "values": {"formation_energy_eV_per_atom": -0.098, "energy_above_hull_meV_per_atom": 14, "cohesive_energy_eV_per_atom": 4.91, "band_gap_eV": 0.0, "states_at_fermi_level_per_eV_per_atom": 0.83, "unenhanced_sommerfeld_coefficient_mJ_per_K2_per_mol_of_atoms": 1.96, "density_g_per_cm3": 6.88, "volume_Å3_per_atom": 17.67, "magnetic_order": "antiferromagnetic", "kind_of_order_is_decided_in_this_method": true, "net_moment_μB_per_formula_unit": 0.0, "formation_energy_with_spin_orbit_eV_per_atom": -0.094, "band_gap_with_spin_orbit_eV": 0.0, "states_at_fermi_level_with_spin_orbit_per_eV_per_atom": 0.79, "dimensions_of_bonding": 3, "is_polar": false, "nearest_neighbours_Å": {"Ti–W": 2.64, "Ti–Ti": 2.69, "Ti–In": 2.92}, "neighbours": {"Ti1": "1 W at 2.64 Å, 7 Ti (3 at 2.78, 1 at 2.99 and 3 at 3.27 Å) and 3 In at 2.92 Å", "Ti2": "8 Ti at 2.69 to 2.99 Å, 3 In at 3.26 Å and 3 W at 3.30 Å", "Ti3": "10 Ti at 2.69 to 3.27 Å, 3 W at 2.79 Å and 1 In at 3.00 Å", "W": "14 Ti (2 at 2.64, 6 at 2.79 and 6 at 3.30 Å)", "In": "14 Ti (6 at 2.92, 2 at 3.00 and 6 at 3.26 Å)"}, "lowest_mixture_of_other_formulas": [{"formula": "Ti3In", "space_group": "I4/mmm", "share_of_atoms": 0.5, "formation_energy_eV_per_atom": -0.197, "structure_is_from": "the Materials Project"}, {"formula": "Ti", "share_of_atoms": 0.344}, {"formula": "TiW4", "space_group": "R-3m", "share_of_atoms": 0.156, "formation_energy_eV_per_atom": -0.085, "structure_is_from": "our own calculations"}], "energy_above_that_mixture_meV_per_atom": 14}, "run_times": {"relaxation_and_ground_state": ["The learned potential PET-MAD, first guess at the structure, which DFT may not use (8 atoms): 9 s on 4 vCPUs (AMD EPYC).", "r²SCAN single point (8 atoms, 64 k-points, spin-polarised): 10 s on 4 vCPUs (Intel Xeon).", "r²SCAN relaxation, 3 runs (spin-polarised): from 11 s (8 atoms, 256 k-points, 7 steps) to 27 s (16 atoms, 128 k-points, 7 steps) on 16 vCPUs, summing to 59 s.", "r²SCAN single point, 10 runs (8 atoms, light settings): from 9 s (338 k-points) to 41 s (338 k-points, spin-polarised) on 4 vCPUs, summing to 3.3 min.", "r²SCAN single point, 15 runs (spin-polarised): from 8 s (16 atoms, 169 k-points, light settings) to 45 s (32 atoms, 108 k-points, light settings) on 16 vCPUs, summing to 5.0 min.", "r²SCAN single point with band energies (16 atoms, 392 k-points, bands at 88 k-points, spin-polarised): 26 s on 16 vCPUs (AMD EPYC).", "r²SCAN single point with density of states (16 atoms, 100 k-points, 800-point k-mesh for the density of states, spin-polarised): 21 s on 16 vCPUs (AMD EPYC).", "r²SCAN+SOC single point with density of states (16 atoms, 100 k-points, 800-point k-mesh for the density of states): 87 s on 16 vCPUs (Intel Xeon).", "Together these used 2.4 vCPU-hours."]}}